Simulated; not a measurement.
{"formula": "La2CoSn2", "space_group": "C2/m", "property": "magnetic moments under pressure", "method": {"name": "r²SCAN, from cells of slightly less and more volume with the shape and atoms relaxed, at 0 K", "program": "dft", "known_error": "In our tests of r²SCAN on three strongly magnetic metals, the net moment's fall with pressure was within 12% of the measured one in two of them, but three times too small in YFe₂, and in 29 crystals whose d ln m/d ln V was 1 or more, another meta-GGA found no magnetic order in half, and typically differed by a factor of two in the rest."}, "notes": ["The values leave out spin–orbit coupling.", "The remaining notes are on the crystal's structure and ground state.", "r²SCAN puts the magnetic metals Cr, Fe and Co too low in energy beside many of their compounds, so one that has been made can seem unstable, most of all where that element is among its competing phases.", "r²SCAN can give a metal moments that are too large, or that the real one lacks, and can choose the wrong order."], "caution": "The crystal's structure or ground state is in some doubt; see the notes after the results.", "values": {"log_moment_slope_with_log_volume": null, "hydrostatic_bulk_modulus_GPa": null}, "structure": {"cell": {"a": 11.62, "b": 4.672, "c": 11.804, "beta": 120.94}, "sites": [["La", "4i", 0.0843, 0, 0.3898], ["La", "4i", 0.3198, 0, 0.8418], ["Co", "4i", 0.4129, 0, 0.1759], ["Sn", "4i", 0.0849, 0, 0.9336], ["Sn", "4i", 0.3697, 0, 0.3761]], "relaxed_in": "r²SCAN", "starting_structure": "a guess, made by putting other elements into a known structure and scaling its cell"}, "ground_state": {"method": "r²SCAN", "program": "dft", "energy_above_hull_meV_per_atom": 123, "magnetic_order": "antiferromagnetic"}, "notes_on_the_results": {"notes": ["Under pressure the structure rearranges, with atoms moving by up to 0.14 Å, so the numbers that follow may be far off, and don't count as results. With 2% less and more volume (steps of 0.02 in ln V), and the shape and atoms relaxed, in the same magnetic order, the pressure changes by +1.06 and −0.69 GPa, which is a bulk modulus of 43.8 GPa. Each 1% of volume changes a by 0.37%, b by 0.11% and c by 0.17%, and the angles too. The integral of the spin density's size, which is 0.54 μB per atom, changes by −2.05% when squeezed and by +1.52% when stretched, so d ln m/d ln V is 0.89.", "The remaining notes are on the crystal's structure and ground state.", "The crystal's relaxation moved far from the starting structure."]}, "run_times": {"this_property": ["r²SCAN relaxation in a fixed cell, 9 runs (20 atoms, 192 k-points, spin-polarised): from 5.8 min (5 steps) to 8.4 min (6 steps) on 16 vCPUs (Intel Xeon), summing to 61 min."]}}